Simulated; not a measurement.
{"formula": "Te", "space_group": "P3_121", "property": "point defect", "of": {"defect": "O on Te's site"}, "method": {"name": "r²SCAN+rVV10 supercell at one k-point, searched from several starting structures in PBEsol, corrected for its size, and set against HSE06's band edges, with the energies of the states that are stable or nearly so from a larger supercell of 117 atoms", "program": "VASP 6.6.1, with our DFT code for the band edges and the permittivity, and pydefect 0.10.1 for the correction", "known_error": "This sort of defect wasn't checked systematically, but donors' levels deeper than 0.1 eV were 0.4 eV from measured ones on average, and anion vacancies' 0.6 eV; formation energies were 0.5 eV off for Schottky and Frenkel pairs, nearly all in halides, and a like calculation of neutral oxygen vacancies was 0.8 eV off; those tests had no larger supercell."}, "notes": ["O₂ is taken as no richer than at 1000 K and 1 bar, and all else is at 0 K.", "The remaining notes are on the crystal's structure and ground state.", "The ground state's two gaps alone don't show whether spin–orbit coupling has inverted the bands.", "With spin–orbit coupling a gap in r²SCAN+rVV10 is usually too narrow, unless the bands are inverted, so it needn't be nearer the real one than the gap without."], "caution": "Some of these results are doubtful; see the notes after them.", "structure": {"cell": {"a": 4.466, "c": 5.949}, "sites": [["Te", "3a", 0.2649, 0, "1/3"]], "relaxed_in": "r²SCAN+rVV10", "starting_structure": "a measured one from the Crystallography Open Database"}, "values": {"host_band_gap_eV": 0.6, "stable_charges": [0, -2], "transition_levels": [{"charges": "0/-2", "above_valence_band_eV": 0.41, "below_conduction_band_eV": 0.2}], "formation_energy_with_fermi_level_at_valence_band_top_eV": {"+1": 2.32, "0": 1.43, "-1": 2.17, "-2": 2.24}, "formation_energy_with_fermi_level_in_mid_gap_eV": 1.43, "growth_for_these_energies": {"favours_the_defect": "most", "chemical_potentials_from_elements_at_0_K_eV": {"O": -1.68, "Te": 0.0}, "in_equilibrium_with": ["solid TeO₂ from the Materials Project"]}}, "ground_state": {"method": "r²SCAN+rVV10", "program": "our DFT code", "energy_above_hull_meV_per_atom": 0, "magnetic_order": "none"}, "notes_on_the_results": {"notes": ["Charges from +2 to −2 were calculated, in a supercell of 54 atoms whose images lie 13.4 Å apart. There, at one mean-value k-point, away from Γ, VASP relaxed 21 defect structures with PBEsol, and then, with r²SCAN+rVV10, the best at each charge that the defect held. A relaxation stops, often at its first step in the second functional, once it is predicted to gain under 4 meV more in the first or 8 meV in the second, and that gain is counted. One that runs out of steps may have up to 50 meV left. The size correction (after Kumagai and Oba) uses a static permittivity of 38 to 54 by axis. Across a direct gap of only 0.34 eV that permittivity may be too large, and so the correction too small.", "Aligned by the mean electrostatic potential, HSE06's valence-band top lies 0.18 eV below r²SCAN+rVV10's, and its conduction-band bottom 0.15 eV above r²SCAN+rVV10's, whose gap is 0.28 eV with the supercell's settings. These values leave out spin–orbit coupling, which narrows the ground state's gap by 0.18 eV. Unless it is said below, a deep level stays put while those edges move, so its depth changes by that edge's shift.", "With r²SCAN+rVV10, VASP also relaxed the states that are stable or nearly so in a larger supercell, of 117 atoms whose images lie 17.2 Å apart, and corrected them likewise. That changed their energies by −0.17 eV at 0, −0.16 eV at −1 and −0.16 eV at −2. The results include those changes, while the structures and any other state's energy are the first cell's. Counting from the valence-band top, the first cell alone gave (0/−2) at 0.40 eV. A still larger cell might move the formation energy by up to as much again, either way.", "The level (0/−2) takes more than one electron at once (negative U), and there the charge −1 lies 0.34 eV higher.", "At a charge of 0, it has 2 Te at 2.03 Å, where Te had 2 Te at 2.85 Å, and lies 1.0 Å off the site. At a charge of −2, it has 2 Te at 1.92 to 2.26 Å, where Te had 2 Te at 2.85 Å, and lies 1.2 Å off the site.", "That near the conduction-band bottom, and at so high a charge, (0/−2) may not lie in the gap at all, given the error of the correction for the cell's size.", "With the Fermi level at the valence-band top, the formation energy is 2.54 eV at a charge of +2. By these runs that charge is never stable, and in a larger cell the defect may not keep it.", "At a charge of +1, where it isn't stable, the last carriers may be the band's own, which only so small a cell holds near the defect. Only the nearest neighbours are listed, so longer bonds may be left out.", "The remaining notes are on the crystal's structure and ground state.", "Learned potentials relaxed some other structures of this formula and put them higher, and DFT didn't calculate them, so one may still be lower.", "In r²SCAN+rVV10, a gap as narrow as this crystal's is often half the real one, or less."]}, "run_times": {"this_property": ["Our DFT code, r²SCAN single point, 2 runs (3 atoms): 4 s (100 k-points) and 4 s (525 k-points) on 4 vCPUs.", "Our DFT code, r²SCAN single point with band energies, 5 runs (3 atoms): from 6 s (288 k-points, bands at 14 k-points) to 12 s (288 k-points, bands at 132 k-points) on 4 vCPUs, summing to 43 s.", "Our DFT code, HSE06 single point with band energies (3 atoms, 144 k-points, bands at 3 k-points): 27 s on 16 vCPUs (AMD EPYC).", "Our DFT code, r²SCAN DFPT Γ-point phonons, permittivity and Born charges with their ground state (3 atoms, 525 k-points, 972-point k-mesh for the density and further k-points of its own for the field's response): 2.9 min on 4 vCPUs (Intel Xeon Platinum 8259CL).", "pydefect, finite-size charge corrections, 25 runs: 2 to 3 s each on 4 vCPUs, summing to 51 s.", "Its runs, timed or not, include those on the perfect crystal, and any on an element, but not those behind its hull of competing phases."]}}